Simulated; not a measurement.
{"material": "monolayer WSSe (S side down) on Pt(110)", "family": "contacts to monolayer semiconductors", "design": {"channel": "S-down-WSSe", "contact": "Pt", "face": "(110)"}, "system": "monolayer WSSe (S side down) on Pt(110)", "channel": "WSSe (S side down)", "contact": "Pt", "contact_structure": "fcc", "contact_face": "(110)", "method": "One unstrained sheet on a slab of the contact, relaxed in r²SCAN+rVV10 by our DFT code, with 0.1 eV of Gaussian smearing, from a structure that the learned potential PET-MAD had chosen and relaxed. The Fermi level and the electrostatic potential are from r²SCAN+rVV10 single points in our DFT code. The work of separation is from r²SCAN+rVV10 single points on the whole and its two parts, in our DFT code. The free sheet's HSE06 band edges, from our DFT code, with corrections for spin–orbit coupling and the k-mesh from r²SCAN+rVV10 in VASP 6.6.1 (our patched build), are placed by the electrostatic potential at the sheet's innermost atoms. The values are the cells' weighted mean. The sheet can shift the work function even of this contact's underside, so that is taken from a single point on each bare slab, with the contact's atoms left in place, in r²SCAN+rVV10 in our DFT code. The change in the vacuum level is counted from that bare underside too, so it includes any change that the sheet makes by moving the contact's top atoms.", "check_against_measurements": {"summary": "Against published spectra of 18 monolayers on clean conductors (such as those of Bruix et al.), hole barriers were 0.20 eV off (root mean square, and 0.64 at worst), and the change from one channel to another 0.13 eV off, while three monolayer transistors' electron barriers (Xing et al. and Liu et al.) were 0.16 to 0.63 eV under the calculated ones. The change from one contact to another is much less sure: in those spectra it was 0.23 eV off, no better than predicting no change (0.20), and in devices, mostly of thicker flakes that were calculated as one sheet, it was 0.34 eV off against 0.42, a gain that rests on one laboratory's series, with only 5 of 14 large calculated changes measured at half their size or more. One more measured contact gave no result, as its relaxation didn't settle. A later comparison, with one spectrum each of MoSSe, WSSe, PtTe₂, phosphorene, arsenene and PbI₂ (such as that of Sakano et al.), was worse: their hole barriers were 0.38 eV off (0.73 for phosphorene), and a change of channel 0.41 eV, against 0.73 for predicting none. Beyond those, only the dichalcogenides of Mo and W, PtSe₂, InSe and GaSe were compared. The other properties, the metallic compounds and most of the other contacts weren't.", "properties": {"electron barrier": {"bar": "missed, with an error of 0.23 eV in a change of contact in spectra, against 0.20 for predicting no change, though it met the bar in devices and, over all the spectra, for a change of channel", "least_change_taken_as_resolved": "0.45 eV"}, "hole barrier": {"bar": "missed, with an error of 0.23 eV in a change of contact in spectra, against 0.20 for predicting no change, though it met the bar in devices and, over all the spectra, for a change of channel", "least_change_taken_as_resolved": "0.45 eV"}}, "failed": {"a barrier's change between two contacts, against spectra": "an error in a change of 0.23 eV, against a bar of 0.40 and 0.20 for predicting no change, though it beat that against devices"}}, "limits": "This is an ideal, clean and static contact to an undoped sheet, unlike a metal that is evaporated straight onto one. The free sheet's edges are moved rigidly, which leaves out the contact's screening of the gap and the mixing of their states. Barriers read from transistors can be far lower. Only pure Fe, Co and Ni have spin, and no charge density wave is looked for, though a contact's free top layer can relax into one. A thin slab's work function and the change in its vacuum level swing with its thickness, and the sheet can settle differently on each slab. Here the two slabs' changes are 0.17 eV apart (3.2% of the work function).", "notes": ["its edges are moved with the potential at its middle, so once carriers enter a band that lies on one side, the barriers can be off by about 0.3 eV"], "caution": "Some of these results are doubtful; see the notes after them.", "definitions": "The electron barrier is the sheet's conduction edge less the Fermi level, and the hole barrier the Fermi level less its valence edge. The spacing is between the two facing planes of atoms. The work of separation parts the two without letting either relax.", "free_sheet": {"structure": "Janus 2H", "lattice_A": [3.233, 3.233], "ionisation_energy_eV": 5.964, "electron_affinity_eV": 4.034}, "values": {"electron_barrier_eV": 0.862, "hole_barrier_eV": 1.068, "work_function_of_slab_underside_eV": 5.403, "vacuum_level_change_on_adding_sheet_eV": -1.235, "rigid_work_of_separation_J_per_m2": 1.488, "spacing_between_outer_planes_A": 2.183}, "cells": [{"contact_thickness": "6 planes", "contact_strains": [0.0088, -0.0115], "area_A2": 108.62, "weight": 0.5, "values": {"electron_barrier_eV": 0.858, "hole_barrier_eV": 1.072, "work_function_of_slab_underside_eV": 5.479, "vacuum_level_change_on_adding_sheet_eV": -1.322, "rigid_work_of_separation_J_per_m2": 1.548, "spacing_between_outer_planes_A": 2.164}, "largest_force_eV_per_A": 0.031, "structure_from_learned_potential": {"cell_A": [[-9.699, 0.0, 0.0], [3.233, -11.199, 0.0], [0.0, 0.0, 26.432]], "symbols": ["W", "S", "Se", "W", "S", "Se", "W", "S", "Se", "W", "S", "Se", "W", "S", "Se", "W", "S", "Se", "W", "S", "Se", "W", "S", "Se", "W", "S", "Se", "W", "S", "Se", "W", "S", "Se", "W", "S", "Se", "Pt", "Pt", "Pt", "Pt", "Pt", "Pt", "Pt", "Pt", "Pt", "Pt", "Pt", "Pt", "Pt", "Pt", "Pt", "Pt", "Pt", "Pt", "Pt", "Pt", "Pt", "Pt", "Pt", "Pt", "Pt", "Pt", "Pt", "Pt", "Pt", "Pt", "Pt", "Pt", "Pt", "Pt", "Pt", "Pt", "Pt", "Pt", "Pt", "Pt", "Pt", "Pt", "Pt", "Pt", "Pt", "Pt", "Pt", "Pt", "Pt", "Pt", "Pt", "Pt", "Pt", "Pt", "Pt", "Pt", "Pt", "Pt", "Pt", "Pt"], "positions_A": [[-7.288, -18.686, 17.551], [-7.248, -16.784, 15.987], [-7.286, -16.814, 19.234], [-8.924, -15.883, 17.568], [-8.964, -13.95, 16.091], [-8.884, -14.04, 19.302], [-10.539, -13.061, 17.683], [-10.591, -11.206, 16.135], [-10.486, -11.196, 19.375], [-4.032, -18.654, 17.622], [-4.008, -16.745, 16.074], [-4.082, -16.797, 19.329], [-5.656, -15.856, 17.573], [-5.606, -13.948, 16.098], [-5.698, -14.032, 19.331], [-7.281, -13.072, 17.603], [-7.21, -11.201, 16.114], [-7.304, -11.229, 19.34], [-8.894, -10.295, 17.611], [-8.819, -8.448, 16.072], [-8.912, -8.397, 19.274], [-0.826, -18.688, 17.685], [-0.883, -16.886, 16.1], [-0.786, -16.796, 19.346], [-2.43, -15.877, 17.672], [-2.444, -14.002, 16.162], [-2.425, -14.021, 19.403], [-4.039, -13.068, 17.711], [-4.045, -11.209, 16.185], [-4.054, -11.207, 19.432], [-5.652, -10.272, 17.706], [-5.65, -8.419, 16.143], [-5.691, -8.387, 19.386], [-2.448, -10.276, 17.711], [-2.509, -8.471, 16.116], [-2.388, -8.373, 19.352], [-8.196, -2.287, 13.896], [-4.747, -0.046, 13.886], [-6.567, -4.561, 13.955], [-3.127, -2.321, 13.874], [-0.119, 0.034, 13.872], [-4.755, -6.613, 13.953], [-1.553, -4.522, 13.872], [-3.141, -8.916, 13.903], [-0.019, -6.67, 13.865], [1.513, -8.886, 13.86], [-0.808, -2.243, 12.51], [-4.042, -11.2, 12.637], [0.823, -4.49, 12.498], [-5.689, -2.267, 12.628], [-2.434, 0.0, 12.519], [-7.239, -6.729, 12.548], [-4.06, -4.466, 12.544], [-5.624, -8.934, 12.63], [-2.43, -6.708, 12.514], [-0.819, -8.956, 12.519], [-3.233, -2.24, 11.169], [0.0, 0.0, 11.169], [-1.616, -4.48, 11.169], [-8.082, -2.24, 11.169], [-4.85, 0.0, 11.169], [0.0, -6.72, 11.169], [-6.466, -4.48, 11.169], [1.616, -8.96, 11.169], [-4.85, -6.72, 11.169], [-3.233, -8.96, 11.169], [-5.658, -2.24, 9.701], [-2.425, 0.0, 9.701], [-4.041, -4.48, 9.701], [-0.808, -2.24, 9.701], [-7.274, 0.0, 9.701], [-2.425, -6.72, 9.701], [0.808, -4.48, 9.701], [-0.808, -8.96, 9.701], [-7.274, -6.72, 9.701], [-5.658, -8.96, 9.701], [-8.082, -2.24, 8.211], [-1.616, -11.199, 8.211], [-6.466, -4.48, 8.211], [-3.233, -2.24, 8.211], [0.0, 0.0, 8.211], [-4.85, -6.72, 8.211], [-1.616, -4.48, 8.211], [-3.233, -8.96, 8.211], [0.0, -6.72, 8.211], [1.616, -8.96, 8.211], [-0.808, -2.24, 7.0], [-7.274, 0.0, 7.0], [0.808, -4.48, 7.0], [-5.658, -2.24, 7.0], [-2.425, 0.0, 7.0], [-7.274, -6.72, 7.0], [-4.041, -4.48, 7.0], [-5.658, -8.96, 7.0], [-2.425, -6.72, 7.0], [-0.808, -8.96, 7.0]]}, "structure_after_dft": {"cell_A": [[-9.699, 0.0, 0.0], [3.233, -11.199, 0.0], [0.0, 0.0, 26.432]], "symbols": ["W", "S", "Se", "W", "S", "Se", "W", "S", "Se", "W", "S", "Se", "W", "S", "Se", "W", "S", "Se", "W", "S", "Se", "W", "S", "Se", "W", "S", "Se", "W", "S", "Se", "W", "S", "Se", "W", "S", "Se", "Pt", "Pt", "Pt", "Pt", "Pt", "Pt", "Pt", "Pt", "Pt", "Pt", "Pt", "Pt", "Pt", "Pt", "Pt", "Pt", "Pt", "Pt", "Pt", "Pt", "Pt", "Pt", "Pt", "Pt", "Pt", "Pt", "Pt", "Pt", "Pt", "Pt", "Pt", "Pt", "Pt", "Pt", "Pt", "Pt", "Pt", "Pt", "Pt", "Pt", "Pt", "Pt", "Pt", "Pt", "Pt", "Pt", "Pt", "Pt", "Pt", "Pt", "Pt", "Pt", "Pt", "Pt", "Pt", "Pt", "Pt", "Pt", "Pt", "Pt"], "positions_A": [[-7.275, -18.698, 17.48], [-7.233, -16.788, 15.888], [-7.276, -16.817, 19.15], [-8.922, -15.881, 17.497], [-8.975, -13.931, 16.019], [-8.878, -14.041, 19.237], [-10.54, -13.052, 17.634], [-10.603, -11.2, 16.07], [-10.478, -11.191, 19.325], [-4.015, -18.657, 17.567], [-3.986, -16.736, 15.999], [-4.072, -16.794, 19.26], [-5.641, -15.856, 17.499], [-5.582, -13.932, 16.03], [-5.691, -14.04, 19.267], [-7.268, -13.069, 17.547], [-7.179, -11.207, 16.046], [-7.293, -11.234, 19.286], [-8.879, -10.304, 17.555], [-8.787, -8.472, 16.0], [-8.9, -8.402, 19.208], [-0.814, -18.686, 17.636], [-0.878, -16.896, 16.025], [-0.772, -16.788, 19.286], [-2.414, -15.873, 17.614], [-2.432, -13.991, 16.123], [-2.415, -14.022, 19.359], [-4.025, -13.065, 17.666], [-4.028, -11.201, 16.158], [-4.045, -11.205, 19.393], [-5.64, -10.272, 17.66], [-5.63, -8.418, 16.106], [-5.682, -8.382, 19.339], [-2.441, -10.271, 17.67], [-2.515, -8.481, 16.048], [-2.372, -8.363, 19.296], [-8.18, -2.268, 13.884], [-4.769, -0.036, 13.873], [-6.542, -4.536, 13.92], [-3.143, -2.31, 13.858], [-0.108, 0.038, 13.852], [-4.785, -6.65, 13.932], [-1.567, -4.52, 13.877], [-3.166, -8.931, 13.898], [-0.027, -6.663, 13.861], [1.514, -8.888, 13.837], [-0.805, -2.252, 12.525], [-4.049, -11.199, 12.63], [0.817, -4.485, 12.508], [-5.692, -2.264, 12.631], [-2.435, -0.004, 12.53], [-7.254, -6.717, 12.55], [-4.061, -4.47, 12.552], [-5.632, -8.927, 12.628], [-2.438, -6.706, 12.522], [-0.828, -8.95, 12.529], [-3.233, -2.24, 11.149], [0.0, 0.0, 11.149], [-1.616, -4.48, 11.149], [-8.082, -2.24, 11.149], [-4.85, 0.0, 11.149], [0.0, -6.72, 11.149], [-6.466, -4.48, 11.149], [1.616, -8.96, 11.149], [-4.85, -6.72, 11.149], [-3.233, -8.96, 11.149], [-5.658, -2.24, 9.767], [-2.425, 0.0, 9.767], [-4.041, -4.48, 9.767], [-0.808, -2.24, 9.767], [-7.274, 0.0, 9.767], [-2.425, -6.72, 9.767], [0.808, -4.48, 9.767], [-0.808, -8.96, 9.767], [-7.274, -6.72, 9.767], [-5.658, -8.96, 9.767], [-8.082, -2.24, 8.264], [-1.616, -11.199, 8.264], [-6.466, -4.48, 8.264], [-3.233, -2.24, 8.264], [0.0, 0.0, 8.264], [-4.85, -6.72, 8.264], [-1.616, -4.48, 8.264], [-3.233, -8.96, 8.264], [0.0, -6.72, 8.264], [1.616, -8.96, 8.264], [-0.808, -2.24, 7.088], [-7.274, 0.0, 7.088], [0.808, -4.48, 7.088], [-5.658, -2.24, 7.088], [-2.425, 0.0, 7.088], [-7.274, -6.72, 7.088], [-4.041, -4.48, 7.088], [-5.658, -8.96, 7.088], [-2.425, -6.72, 7.088], [-0.808, -8.96, 7.088]]}}, {"contact_thickness": "7 planes", "contact_strains": [0.0088, -0.0115], "area_A2": 108.62, "weight": 0.5, "values": {"electron_barrier_eV": 0.865, "hole_barrier_eV": 1.065, "work_function_of_slab_underside_eV": 5.327, "vacuum_level_change_on_adding_sheet_eV": -1.149, "rigid_work_of_separation_J_per_m2": 1.428, "spacing_between_outer_planes_A": 2.203}, "largest_force_eV_per_A": 0.018, "structure_from_learned_potential": {"cell_A": [[-9.699, 0.0, 0.0], [3.233, -11.199, 0.0], [0.0, 0.0, 27.839]], "symbols": ["W", "S", "Se", "W", "S", "Se", "W", "S", "Se", "W", "S", "Se", "W", "S", "Se", "W", "S", "Se", "W", "S", "Se", "W", "S", "Se", "W", "S", "Se", "W", "S", "Se", "W", "S", "Se", "W", "S", "Se", "Pt", "Pt", "Pt", "Pt", "Pt", "Pt", "Pt", "Pt", "Pt", "Pt", "Pt", "Pt", "Pt", "Pt", "Pt", "Pt", "Pt", "Pt", "Pt", "Pt", "Pt", "Pt", "Pt", "Pt", "Pt", "Pt", "Pt", "Pt", "Pt", "Pt", "Pt", "Pt", "Pt", "Pt", "Pt", "Pt", "Pt", "Pt", "Pt", "Pt", "Pt", "Pt", "Pt", "Pt", "Pt", "Pt", "Pt", "Pt", "Pt", "Pt", "Pt", "Pt", "Pt", "Pt", "Pt", "Pt", "Pt", "Pt", "Pt", "Pt", "Pt", "Pt", "Pt", "Pt", "Pt", "Pt", "Pt", "Pt", "Pt", "Pt"], "positions_A": [[-8.927, -15.882, 18.98], [-8.966, -13.952, 17.498], [-8.888, -14.038, 20.711], [-10.542, -13.062, 19.089], [-10.593, -11.206, 17.543], [-10.489, -11.197, 20.782], [-12.15, -10.276, 19.119], [-12.21, -8.469, 17.525], [-12.092, -8.375, 20.762], [-5.66, -15.857, 18.983], [-5.611, -13.951, 17.506], [-5.701, -14.032, 20.739], [-7.284, -13.073, 19.011], [-7.214, -11.202, 17.521], [-7.307, -11.23, 20.748], [-8.898, -10.295, 19.019], [-8.825, -8.448, 17.48], [-8.915, -8.4, 20.684], [-10.525, -7.488, 18.963], [-10.489, -5.586, 17.404], [-10.522, -5.616, 20.645], [-2.434, -15.878, 19.08], [-2.448, -14.004, 17.571], [-2.428, -14.021, 20.81], [-4.042, -13.069, 19.118], [-4.048, -11.209, 17.593], [-4.057, -11.208, 20.839], [-5.655, -10.273, 19.113], [-5.654, -8.418, 17.553], [-5.694, -8.388, 20.794], [-7.269, -7.456, 19.032], [-7.247, -5.55, 17.484], [-7.318, -5.599, 20.738], [-4.061, -7.488, 19.094], [-4.117, -5.684, 17.51], [-4.023, -5.596, 20.756], [-8.179, -2.277, 15.295], [-4.761, -0.045, 15.283], [-6.545, -4.54, 15.352], [-3.136, -2.315, 15.268], [-0.104, 0.035, 15.268], [-4.777, -6.636, 15.351], [-1.558, -4.519, 15.252], [-3.156, -8.926, 15.304], [-0.018, -6.675, 15.244], [1.523, -8.89, 15.253], [-0.804, -2.24, 13.947], [-4.042, -11.2, 14.066], [0.83, -4.486, 13.936], [-5.686, -2.269, 14.056], [-2.434, 0.0, 13.958], [-7.235, -6.724, 13.986], [-4.063, -4.472, 13.984], [-5.626, -8.932, 14.059], [-2.437, -6.713, 13.952], [-0.823, -8.959, 13.957], [-3.233, -2.24, 12.552], [0.0, 0.0, 12.552], [-1.616, -4.48, 12.552], [-8.082, -2.24, 12.552], [-4.85, 0.0, 12.552], [0.0, -6.72, 12.552], [-6.466, -4.48, 12.552], [1.616, -8.96, 12.552], [-4.85, -6.72, 12.552], [-3.233, -8.96, 12.552], [-5.658, -2.24, 11.122], [-2.425, 0.0, 11.122], [-4.041, -4.48, 11.122], [-0.808, -2.24, 11.122], [-7.274, 0.0, 11.122], [-2.425, -6.72, 11.122], [0.808, -4.48, 11.122], [-0.808, -8.96, 11.122], [-7.274, -6.72, 11.122], [-5.658, -8.96, 11.122], [-8.082, -2.24, 9.718], [-1.616, -11.199, 9.718], [-6.466, -4.48, 9.718], [-3.233, -2.24, 9.718], [0.0, 0.0, 9.718], [-4.85, -6.72, 9.718], [-1.616, -4.48, 9.718], [-3.233, -8.96, 9.718], [0.0, -6.72, 9.718], [1.616, -8.96, 9.718], [-0.808, -2.24, 8.197], [-7.274, 0.0, 8.197], [0.808, -4.48, 8.197], [-5.658, -2.24, 8.197], [-2.425, 0.0, 8.197], [-7.274, -6.72, 8.197], [-4.041, -4.48, 8.197], [-5.658, -8.96, 8.197], [-2.425, -6.72, 8.197], [-0.808, -8.96, 8.197], [-3.233, -2.24, 7.0], [0.0, 0.0, 7.0], [-1.616, -4.48, 7.0], [-8.082, -2.24, 7.0], [-4.85, 0.0, 7.0], [0.0, -6.72, 7.0], [-6.466, -4.48, 7.0], [1.616, -8.96, 7.0], [-4.85, -6.72, 7.0], [-3.233, -8.96, 7.0]]}, "structure_after_dft": {"cell_A": [[-9.699, 0.0, 0.0], [3.233, -11.199, 0.0], [0.0, 0.0, 27.839]], "symbols": ["W", "S", "Se", "W", "S", "Se", "W", "S", "Se", "W", "S", "Se", "W", "S", "Se", "W", "S", "Se", "W", "S", "Se", "W", "S", "Se", "W", "S", "Se", "W", "S", "Se", "W", "S", "Se", "W", "S", "Se", "Pt", "Pt", "Pt", "Pt", "Pt", "Pt", "Pt", "Pt", "Pt", "Pt", "Pt", "Pt", "Pt", "Pt", "Pt", "Pt", "Pt", "Pt", "Pt", "Pt", "Pt", "Pt", "Pt", "Pt", "Pt", "Pt", "Pt", "Pt", "Pt", "Pt", "Pt", "Pt", "Pt", "Pt", "Pt", "Pt", "Pt", "Pt", "Pt", "Pt", "Pt", "Pt", "Pt", "Pt", "Pt", "Pt", "Pt", "Pt", "Pt", "Pt", "Pt", "Pt", "Pt", "Pt", "Pt", "Pt", "Pt", "Pt", "Pt", "Pt", "Pt", "Pt", "Pt", "Pt", "Pt", "Pt", "Pt", "Pt", "Pt", "Pt"], "positions_A": [[-8.923, -15.882, 18.916], [-8.978, -13.935, 17.434], [-8.884, -14.042, 20.655], [-10.543, -13.054, 19.046], [-10.606, -11.201, 17.484], [-10.484, -11.193, 20.739], [-12.144, -10.271, 19.082], [-12.216, -8.478, 17.463], [-12.08, -8.364, 20.71], [-5.649, -15.857, 18.92], [-5.592, -13.936, 17.443], [-5.696, -14.038, 20.683], [-7.274, -13.07, 18.962], [-7.191, -11.206, 17.46], [-7.299, -11.234, 20.701], [-8.886, -10.303, 18.971], [-8.801, -8.468, 17.415], [-8.906, -8.404, 20.628], [-10.513, -7.497, 18.9], [-10.478, -5.591, 17.317], [-10.515, -5.619, 20.576], [-2.422, -15.87, 19.027], [-2.439, -13.991, 17.533], [-2.422, -14.02, 20.769], [-4.034, -13.064, 19.076], [-4.036, -11.199, 17.567], [-4.052, -11.204, 20.801], [-5.649, -10.271, 19.071], [-5.639, -8.416, 17.515], [-5.688, -8.383, 20.75], [-7.257, -7.458, 18.983], [-7.23, -5.543, 17.418], [-7.311, -5.594, 20.676], [-4.053, -7.485, 19.047], [-4.114, -5.688, 17.443], [-4.012, -5.589, 20.699], [-8.184, -2.263, 15.266], [-4.765, -0.032, 15.257], [-6.538, -4.533, 15.296], [-3.149, -2.304, 15.239], [-0.108, 0.037, 15.238], [-4.784, -6.655, 15.314], [-1.578, -4.52, 15.225], [-3.158, -8.931, 15.282], [-0.03, -6.673, 15.213], [1.522, -8.894, 15.22], [-0.809, -2.247, 13.931], [-4.047, -11.197, 14.038], [0.821, -4.482, 13.92], [-5.694, -2.26, 14.035], [-2.435, -0.004, 13.939], [-7.249, -6.72, 13.958], [-4.068, -4.468, 13.961], [-5.628, -8.929, 14.034], [-2.445, -6.711, 13.929], [-0.824, -8.953, 13.936], [-3.233, -2.24, 12.543], [0.0, 0.0, 12.543], [-1.616, -4.48, 12.543], [-8.082, -2.24, 12.543], [-4.85, 0.0, 12.543], [0.0, -6.72, 12.543], [-6.466, -4.48, 12.543], [1.616, -8.96, 12.543], [-4.85, -6.72, 12.543], [-3.233, -8.96, 12.543], [-5.658, -2.24, 11.134], [-2.425, 0.0, 11.134], [-4.041, -4.48, 11.134], [-0.808, -2.24, 11.134], [-7.274, 0.0, 11.134], [-2.425, -6.72, 11.134], [0.808, -4.48, 11.134], [-0.808, -8.96, 11.134], [-7.274, -6.72, 11.134], [-5.658, -8.96, 11.134], [-8.082, -2.24, 9.77], [-1.616, -11.199, 9.77], [-6.466, -4.48, 9.77], [-3.233, -2.24, 9.77], [0.0, 0.0, 9.77], [-4.85, -6.72, 9.77], [-1.616, -4.48, 9.77], [-3.233, -8.96, 9.77], [0.0, -6.72, 9.77], [1.616, -8.96, 9.77], [-0.808, -2.24, 8.267], [-7.274, 0.0, 8.267], [0.808, -4.48, 8.267], [-5.658, -2.24, 8.267], [-2.425, 0.0, 8.267], [-7.274, -6.72, 8.267], [-4.041, -4.48, 8.267], [-5.658, -8.96, 8.267], [-2.425, -6.72, 8.267], [-0.808, -8.96, 8.267], [-3.233, -2.24, 7.079], [0.0, 0.0, 7.079], [-1.616, -4.48, 7.079], [-8.082, -2.24, 7.079], [-4.85, 0.0, 7.079], [0.0, -6.72, 7.079], [-6.466, -4.48, 7.079], [1.616, -8.96, 7.079], [-4.85, -6.72, 7.079], [-3.233, -8.96, 7.079]]}}], "notes_on_the_results": {"notes": ["the sheet is polar, so its ionisation energy and affinity are those of the side that faces the contact; on the free sheet's far side the vacuum level differs from that side's by −0.71 eV, in r²SCAN+rVV10", "the sheet is chemically bound, by over 1 J/m², so mixed states may lie in its gap, and the barriers only say where the free sheet's edges would lie"]}, "run_times": ["starting structure from the learned potential PET-MAD, 2 runs (96 to 106 atoms): 56 to 76 s each on 16 vCPUs (AMD EPYC, Intel Xeon).", "r²SCAN+rVV10 relaxation in our DFT code, 2 runs (96 to 106 atoms): 274 to 289 s each on 60 vCPUs (AMD EPYC).", "r²SCAN+rVV10 single point in our DFT code, 2 runs (96 to 106 atoms): 162 to 214 s each on 60 vCPUs (AMD EPYC).", "r²SCAN+rVV10 single points on the whole and its two parts in our DFT code, 2 runs (96 to 106 atoms): 135 to 161 s each on 60 vCPUs (AMD EPYC).", "single point in r²SCAN+rVV10, in our DFT code, 2 runs (60 to 70 atoms): 146 to 154 s each on 16 vCPUs (AMD EPYC)."]}